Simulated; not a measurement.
{"formula": "Sc6Ir5Ge", "space_group": "Immm", "property": "orbital make-up of the electronic states", "method": {"name": "r²SCAN, with Löwdin's projections of the states", "program": "our DFT code", "known_error": "In our tests on 61 crystals, our DFT code and VASP agreed within 0.05 eV on a centre and 1 point on a share nine times in ten, but another choice of orbitals often changes a share by 10 to 60% of itself, and typically moves a centre by 0.1 eV, or by 0.3 for an early metal's d and 0.7 for a metal's p."}, "notes": ["Our DFT code projects the states on free atoms' orbitals, made orthogonal by Löwdin's method, and our own script averages over energy, so counts and shares are approximate.", "A shell's centre is the mean energy of the middle 80% of its filled states, over all its element's atoms, and its marks are the means around their 10% and 90% points. Its count includes its share of the bonds, so a formally empty shell has one too.", "Energies are from the Fermi level, and states are counted down to −12 eV, or −17 for Sc 3d, Ge 4s and Ge 4p. A shell may have gaps between its marks, so its centre is a mean and needn't be a level. Weight in a distant band can pull a mark far out, and the centre too.", "Densities of states are of both spins, and are converged to about 5%, except beside narrow peaks and in dips. Those at the Fermi level are averaged over about 0.1 eV, so beside a steep edge they take in its tail.", "The rest of the states lies in shells that aren't named, such as most elements' outer s, or in no orbital, as between the atoms. Most metals' empty p shells aren't projected on, so their neighbours' counts and shares take in part of that weight.", "The d shell of Sc is wide enough to take in part of the neighbours' states, so its weight in the filled states and at the Fermi level can be too high.", "These states are calculated without spin–orbit coupling, which would split Ir 5d."], "structure": {"cell": {"a": 4.587, "b": 6.417, "c": 13.802}, "sites": [["Sc", "4g", 0, 0.2453, 0], ["Sc", "8l", 0, 0.252, 0.3314], ["Ir", "2b", 0, 0.5, 0.5], ["Ir", "4i", 0, 0, 0.1663], ["Ir", "4j", 0.5, 0, 0.3324], ["Ge", "2c", 0.5, 0.5, 0]], "relaxed_in": "r²SCAN", "starting_structure": "a calculated one from the Alexandria database"}, "values": {"filled_shells": {"Sc 3d": {"electrons_per_atom": 1.9, "centre_eV": -2.98, "lower_mark_eV": -5.0, "upper_mark_eV": -0.8}, "Ir 5d": {"electrons_per_atom": 8.1, "centre_eV": -3.11, "lower_mark_eV": -4.5, "upper_mark_eV": -1.8}, "Ge 4s": {"electrons_per_atom": 1.5, "centre_eV": -9.26, "lower_mark_eV": -10.0, "upper_mark_eV": -3.9}, "Ge 4p": {"electrons_per_atom": 3.2, "centre_eV": -3.42, "lower_mark_eV": -5.5, "upper_mark_eV": -1.1}}, "states_at_the_fermi_level_per_eV_per_atom": 0.27, "mean_states_per_eV_per_atom_in_ranges_from_the_fermi_level": {"−1.5 to 0 eV": 0.36, "−0.3 to 0 eV": 0.25, "0 to 0.3 eV": 0.31, "0 to 1.5 eV": 0.71}, "shares_at_the_fermi_level_percent": {"Ir 5d": 50, "Sc 3d": 22, "Ge 4p": 8, "Ge 4s": 3, "the rest": 18}, "states_at_the_fermi_level_per_eV_per_atom_of_its_element": {"Sc 3d": 0.12, "Ir 5d": 0.32, "Ge 4s": 0.087, "Ge 4p": 0.26}}, "ground_state": {"method": "r²SCAN", "program": "our DFT code", "energy_above_hull_meV_per_atom": 66, "magnetic_order": "none"}, "notes_on_the_results": {"notes": ["Within 1.5 eV of the Fermi level the density of states, per eV and atom and averaged over about 0.1 eV, is highest (1.12) at the upper end of that range. Within 1.5 eV of the Fermi level it is lowest (0.23) at −0.25 eV."]}, "run_times": {"this_property": ["Our DFT code, r²SCAN single point with density of states (12 atoms, 8×8×8 k-mesh, 15×15×15 k-mesh for the density of states): 93 s on 16 vCPUs (Intel Xeon)."]}}